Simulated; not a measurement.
{"formula": "CoNi", "space_group": "R-3m", "property": "plasma frequency and Fermi velocity", "method": {"name": "r²SCAN", "program": "The DFT code and BoltzTraP2 26.3.1", "known_error": "In our tests on 28 metals, its plasma frequencies missed the measured ones by 13% in the median and were mostly too high, most of all in the magnets Fe and FeSn, at 1.7 and 2.6 times the measured."}, "notes": ["BoltzTraP2 interpolated the bands from 968 irreducible k-points. The sums over the Fermi surface are at 300 K, without spin–orbit coupling. The plasma frequency is Drude's, unscreened. All electrons are taken to have one mean free path λ, which isn't calculated. Correlations that make electrons heavier are left out.", "These are the figures of the magnetic order that is given, and can change much with that order.", "The remaining notes are on the crystal's structure and ground state.", "r²SCAN puts the magnetic metals Cr, Fe and Co too low in energy beside many of their compounds, so one that has been made can seem unstable, most of all where that element is among its competing phases.", "r²SCAN can give a metal moments that are too large, or that the real one lacks, and can choose the wrong order."], "structure": {"cell": {"a": 2.452, "c": 12.21}, "sites": [["Co", "3a", 0, 0, 0], ["Ni", "3b", 0, 0, 0.5]], "relaxed_in": "r²SCAN", "starting_structure": "a calculated one from the Materials Project"}, "values": {"plasma_frequency_eV": 7.53, "rms_fermi_velocity_1e5_m_per_s": 4.8, "resistivity_times_mean_free_path_1e-16_ohm_m2": 5.06, "lowest_plasma_frequency_eV": 6.76, "highest_plasma_frequency_eV": 7.89, "resistivity_times_mean_free_path_along_best_axis_1e-16_ohm_m2": 4.37, "resistivity_times_mean_free_path_along_worst_axis_1e-16_ohm_m2": 7.42, "spin_polarisation_of_current_percent": 30}, "ground_state": {"method": "r²SCAN", "program": "dft", "energy_above_hull_meV_per_atom": 40, "magnetic_order": "ferromagnetic"}, "notes_on_the_results": {"notes": ["The plasma frequency is 7.89 eV in the ab plane and 6.76 along c, with a root mean square of 7.53.", "The resistivity times λ is 4.37 × 10⁻¹⁶ Ω m² in the ab plane and 7.42 along c, with a harmonic mean of 5.06.", "The mean plasma frequency is 6.07 eV for the majority spin and 4.46 eV for the minority spin, which add in squares. In these sums the two spins have 0.13 and 0.86 states per eV and atom, with root-mean-square velocities of 10.5 and 3.06 × 10⁵ m/s. With one relaxation time, the current's spin polarisation is 30%, in favour of the majority spin.", "The remaining notes are on the crystal's structure and ground state.", "The crystal lies 40 meV per atom above another structure of this formula, one from our own calculations in space group Pmma."]}, "run_times": {"this_property": ["r²SCAN single point with band energies, 3 runs (2 atoms, 10,976 k-points, spin-polarised): from 22 s (bands at 968 k-points) to 37 s (bands at 320 k-points) on 4 vCPUs (Intel Xeon), summing to 89 s.", "BoltzTraP2, band interpolation and Boltzmann transport, 2 runs (2 atoms, 6 bands): 21 s (396 irreducible k-points) and 24 s (968 irreducible k-points) on 4 vCPUs (AMD EPYC).", "Together these used 8.9 vCPU-minutes."]}}